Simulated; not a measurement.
{"formula": "Y2Pt", "space_group": "Pnma", "property": "pair of antisites", "of": {"defect": "Pt and Y on each other's sites", "charge": 0}, "method": {"name": "r²SCAN supercell, relaxed in a fixed cell", "program": "dft", "known_error": "It wasn't checked against measurement; in our tests larger cells changed it by up to 0.52 eV, and may change it by more where the two atoms aren't neighbours or leave their sites."}, "notes": ["Two nearby atoms of unlike elements, from among Pt and Y, were exchanged in a supercell of 48 atoms that repeats every 11.3 Å, and all atoms were relaxed in the fixed cell.", "An element's sites are numbered in the order in which the structure lists them.", "The values leave out spin–orbit coupling."], "structure": {"cell": {"a": 7.151, "b": 4.802, "c": 8.8}, "sites": [["Y", "4c", 0.0085, 0.25, 0.166], ["Y", "4c", 0.1428, 0.25, 0.5826], ["Pt", "4c", 0.2412, 0.25, 0.9083]], "relaxed_in": "r²SCAN", "starting_structure": "a calculated one from the Materials Project"}, "values": {"energy_to_exchange_two_nearby_atoms_eV": 3.52}, "ground_state": {"method": "r²SCAN", "program": "dft", "energy_above_hull_meV_per_atom": 0, "magnetic_order": "none"}, "notes_on_the_results": {"notes": ["The cheapest pair that stays exchanged is Pt–Y2 (2.87 Å), whose exchange takes 3.52 eV.", "The mean distance to the atoms that were nearest to each site goes from 2.96 to 3.26 Å with Y on Pt's site (6 Y and 1 Pt, which end at 2.66 to 3.60 Å) and from 2.94 to 2.86 Å with Pt on Y2's site (1 Y and 3 Pt, which end at 2.66 to 2.95 Å). Those atoms are each site's nearest before the swap, and needn't be so afterwards. The distances that shorten by 0.4 Å or more, to under 3.6 Å, are 1 Pt–Y from 3.41 to 2.83 Å and 2 Pt–Y from 3.54 to 3.01 Å. One Y atom moves by 0.7 Å.", "A learned potential (PET-OMat) gave DFT its first guesses, and found no other low minimum by pushing the atoms around this pair, leaving aside any in which it goes back. Also relaxed: Pt–Y1 (3.06 Å), 0.72 eV higher; Pt–Y1 (4.21 Å) from a pushed guess, 1.02 eV higher; Pt–Y1 (4.21 Å) from its first guess, 1.42 eV higher. Part of that comparison is only on the relaxation's coarser k-points. Pt–Y1 (2.81 Å), Pt–Y2 (2.95 Å), Pt–Y2 (2.97 Å) and Pt–Y1 (3.68 Å) don't count, since on relaxing one of the two atoms goes back to its own site. But the exchange of Pt–Y1 (2.81 Å) then leaves another defect, with an atom of Pt 2.6 Å from the nearest Pt site. That takes only about 2.6 eV, on the relaxation's k-points and with no further check, so the crystal may disorder more easily than its swap suggests."]}, "run_times": {"this_property": ["The learned potential PET-OMat, relaxations of a supercell with an antisite pair, 2 runs (48 atoms): 41 s (5 defect positions) and 73 s (2 defect positions) on 16 vCPUs (AMD EPYC).", "r²SCAN relaxation in a fixed cell, 12 runs (48 atoms, 16 k-points): from 51 s (5 steps) to 8.4 min (spin-polarised, 5 steps) on 16 vCPUs (AMD EPYC), summing to 31 min.", "r²SCAN single point, 19 runs: from 14 s (12 atoms, 500 k-points) to 5.8 min (48 atoms, 16 k-points, spin-polarised) on 16 vCPUs (AMD EPYC), summing to 63 min.", "r²SCAN single point (12 atoms, 64 k-points): 13 s on 4 vCPUs (AMD EPYC).", "Together these used 26 vCPU-hours.", "Its runs, timed or not, include those on the perfect crystal."]}}